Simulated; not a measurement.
{"formula": "Mo5Cr", "space_group": "Cmmm", "property": "orbital make-up of the electronic states", "method": {"name": "r²SCAN, with Löwdin's projections of the states", "program": "our DFT code", "known_error": "In our tests on 61 crystals, our DFT code and VASP agreed within 0.05 eV on a centre and 1 point on a share nine times in ten, but another choice of orbitals often changes a share by 10 to 60% of itself, and typically moves a centre by 0.1 eV, or by 0.3 for an early metal's d and 0.7 for a metal's p."}, "notes": ["Our DFT code projects the states on free atoms' orbitals, made orthogonal by Löwdin's method, and our own script averages over energy, so counts and shares are approximate.", "A shell's centre is the mean energy of the middle 80% of its filled states, over all its element's atoms, and its marks are the means around their 10% and 90% points. Its count includes its share of the bonds, so a formally empty shell has one too.", "Energies are from the Fermi level, and states are counted down to −17 eV. A shell may have gaps between its marks, so its centre is a mean and needn't be a level. Weight in a distant band can pull a mark far out, and the centre too.", "Densities of states are of both spins, and are converged to about 5%, except beside narrow peaks and in dips. Those at the Fermi level are averaged over about 0.1 eV, so beside a steep edge they take in its tail.", "The rest of the states lies in shells that aren't named, such as most elements' outer s, or in no orbital, as between the atoms. Most metals' empty p shells aren't projected on, so their neighbours' counts and shares take in part of that weight.", "The remaining notes are on the crystal's structure and ground state.", "r²SCAN puts the magnetic metals Cr, Fe and Co too low in energy beside many of their compounds, so one that has been made can seem unstable, most of all where that element is among its competing phases.", "r²SCAN can give a metal moments that are too large, or that the real one lacks, and can choose the wrong order."], "values": {"filled_shells": {"Mo 4d": {"electrons_per_atom": 5.2, "centre_eV": -2.96, "lower_mark_eV": -4.8, "upper_mark_eV": -1.1}, "Cr 3d": {"electrons_per_atom": 5.0, "centre_eV": -2.22, "lower_mark_eV": -4.0, "upper_mark_eV": -0.8}}, "states_at_the_fermi_level_per_eV_per_atom": 0.5, "mean_states_per_eV_per_atom_in_ranges_from_the_fermi_level": {"−1.5 to 0 eV": 0.7, "−0.3 to 0 eV": 0.48, "0 to 0.3 eV": 0.55, "0 to 1.5 eV": 1.06}, "shares_at_the_fermi_level_percent": {"Mo 4d": 70, "Cr 3d": 17, "the rest": 13}, "states_at_the_fermi_level_per_eV_per_atom_of_its_element": {"Mo 4d": 0.42, "Cr 3d": 0.52}}, "structure": {"cell": {"a": 4.4, "b": 13.176, "c": 3.117}, "sites": [["Mo", "2a", 0, 0, 0], ["Mo", "4i", 0, 0.3357, 0], ["Mo", "4j", 0, 0.1648, 0.5], ["Cr", "2c", 0.5, 0, 0.5]], "relaxed_in": "r²SCAN", "starting_structure": "a calculated one from the Alexandria database"}, "ground_state": {"method": "r²SCAN", "program": "our DFT code", "energy_above_hull_meV_per_atom": 85, "magnetic_order": "ferromagnetic"}, "notes_on_the_results": {"notes": ["Within 1.5 eV of the Fermi level the density of states, per eV and atom and averaged over about 0.1 eV, is highest (1.37) at +0.95 eV. Within 1.5 eV of the Fermi level it is lowest (0.47) at −0.25 eV."]}, "run_times": {"this_property": ["Our DFT code, r²SCAN single point with density of states (6 atoms, 891 k-points, 5,376-point k-mesh for the density of states, spin-polarised): 57 s on 16 vCPUs (AMD EPYC)."]}}